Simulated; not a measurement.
{"formula": "Li4SeO5", "space_group": "C2/c", "property": "point defect", "of": {"defect": "O vacancy", "site": ["O", "8f", 0.178, 0.3288, 0.6596]}, "method": {"name": "HSE06 supercell at one k-point, with the atoms held where r²SCAN left them after a search in PBEsol, and corrected for its size", "program": "VASP 6.6.1, with our DFT code for the band gap and the permittivities, and pydefect 0.10.1 for the correction", "known_error": "Seven anion vacancies' levels were 0.5 eV from measured ones on average."}, "notes": ["The remaining notes are on the crystal's structure and ground state.", "The gap in r²SCAN is typically 20 to 30% too narrow, by our tests."], "caution": "Some of these results are doubtful; see the notes after them.", "structure": {"cell": {"a": 8.692, "b": 5.725, "c": 7.797, "beta": 98.22}, "sites": [["Li", "8f", 0.1063, 0.1717, 0.4432], ["Li", "8f", 0.1984, 0.3354, 0.1464], ["Se", "4e", 0, 0.6714, 0.25], ["O", "4e", 0, 0.3711, 0.25], ["O", "8f", 0.0889, 0.1785, 0.9265], ["O", "8f", 0.178, 0.3288, 0.6596]], "relaxed_in": "r²SCAN", "starting_structure": "a calculated one from the Materials Project"}, "values": {"host_band_gap_eV": 4.81, "stable_charges": [2, 0], "further_charges_may_be_stable": true, "transition_levels": [{"charges": "+2/0", "above_valence_band_eV": 2.47, "below_conduction_band_eV": 2.34}]}, "ground_state": {"method": "r²SCAN", "program": "our DFT code", "energy_above_hull_meV_per_atom": 0, "magnetic_order": "none"}, "notes_on_the_results": {"notes": ["Charges from +2 to 0 were calculated, in a supercell of 80 atoms whose images lie 9.7 Å apart. There, at one mean-value k-point, away from Γ, VASP relaxed eight defect structures with PBEsol, and then, with r²SCAN, the best at each charge that the defect held. A relaxation stops, often at its first step in the second functional, once it is predicted to gain under 4 meV more in the first or 8 meV in the second, and that gain is counted. One that runs out of steps may have up to 50 meV left. The size correction (after Kumagai and Oba) uses a static permittivity of 5.8 to 12.8 by axis. Of three sites it is on the one that is lowest at a charge of +2, by 0.52 and 0.67 eV in PBEsol. Its other charges were started only there, and on another site its levels may differ.", "VASP then ran HSE06 on three of the defect's structures and on the perfect cell, with the atoms held. Those are the states that were stable in r²SCAN or might become so, and the hybrid hasn't tested any other charge. The valence-band top is the perfect cell's highest level, moved by r²SCAN's step from its k-point to the true top, and the gap of 4.8 eV is HSE06's by our DFT code.", "As the Fermi level rises through the gap, the defect's charge goes from +2 to 0. (+2/0) lies 2.47 eV above the valence-band top and 2.34 eV below the conduction-band bottom. It takes more than one electron at once, but there the charge +1 lies 0.02 eV higher, so near that a negative U isn't shown. No negative state was found to be stable in the gap.", "Counting from the valence-band top, the study from r²SCAN's energies, in the same gap, has (+2/+1) at 2.20 eV; (+1/0) at 2.38 eV.", "At a charge of +2, its nearest Se (at first 1.79 Å away) moves about 0.25 Å outwards, and its 4 nearest Li (at first 1.93 to 2.14 Å away) move about 0.3 Å outwards. At a charge of 0, its nearest Se (at first 1.79 Å away) moves about 0.15 Å inwards, and its 4 nearest Li (at first 1.93 to 2.14 Å away) move about 0.25 Å outwards.", "At a charge of 0, HSE06 leaves a force of 1.0 eV/Å, net of any in the perfect cell, on an atom, so that state might gain up to some tenths of an eV by relaxing.", "No run was made at a negative charge, since the search stops where PBEsol shows no level of the defect's own for more electrons, so such a state isn't ruled out.", "HSE06 often makes so wide a gap too narrow, by a few tenths of an eV or, in the widest, by over 2 eV, so levels may lie further from one edge or both than is given, and one just inside the true gap may be missed.", "The remaining notes are on the crystal's structure and ground state.", "Learned potentials relaxed some other structures of this formula and put them higher, and DFT didn't calculate them, so one may still be lower."]}, "run_times": {"this_property": ["Our DFT code, r²SCAN single point (20 atoms, 48 k-points): 14 s on 4 vCPUs (Intel Xeon Platinum 8175M).", "Our DFT code, HSE06 single point with band energies (20 atoms, 30 k-points, bands at 2 k-points): 23 s on 16 vCPUs (AMD EPYC).", "Our DFT code, r²SCAN single point with band energies (20 atoms, 108 k-points, bands at 4 k-points): 7 s on 4 vCPUs (AMD EPYC).", "Our DFT code, r²SCAN DFPT Γ-point phonons, permittivity and Born charges with their ground state (20 atoms, 48 k-points, further k-points of its own for the field's response): 25 s on 16 vCPUs (AMD EPYC).", "pydefect, finite-size charge corrections, 10 runs: 1 to 3 s each on 4 vCPUs (AMD EPYC), summing to 17 s.", "Its runs, timed or not, include those on the perfect crystal, and the semilocal search for the defect's structures."]}}